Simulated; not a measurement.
{"formula": "Y3Pd3Al", "space_group": "Cmcm", "property": "optical response and colour of a metal", "method": {"name": "r²SCAN", "program": "dft", "known_error": "In our tests on 21 metals, its reflectance near 633 nm missed the measured one by 4 percentage points in the median, but by 19 to 28 in copper, TiN and AuAl₂, and in an earlier test by 38 in VN."}, "notes": ["The spectrum is that of independent particles, without local fields or spin–orbit coupling. The free electrons' damping isn't calculated, but taken as 0.1 eV. The transitions between bands are smeared by 0.1 eV, and their lifetimes, which would smooth peaks and dips, are left out.", "A reflectance is a flat surface's at normal incidence, and the colour is that of its mirror reflection in daylight. They and ε are means over polarisations. The film is free-standing and has that mean ε, and the sunlight is AM1.5G. The sphere is far smaller than the wavelength, and a value for a range is a mean over photon energy. The dip is the lowest clear local minimum from 390 to 750 nm, and its place is only rough.", "The lowest plasmon is taken as the first energy at which ε₁ rises through zero with an ε₂ under 2, or under 5 if that zero is sharp. The strongest peak of energy loss can lie far higher. Over 8 eV ε₁ often grazes zero, so the plasmon can be many eV wide, and another zero could have counted. Its energy hasn't been tested against measurement."], "values": {"unscreened_plasma_energy_of_free_electrons_eV": 3.16, "least_unscreened_plasma_energy_over_polarisations_eV": 2.0, "polarisation_of_plasmon_and_onset": "along a", "lowest_plasmon_eV": 12.21, "interband_onset_eV": null, "reflectance_percent": {"450 nm": 40, "550 nm": 59, "633 nm": 64, "650 nm": 65}, "permittivity_at_633_nm": {"ε1": -9.0, "ε2": 12}, "dip_in_reflectance": {"wavelength_nm": 400, "reflectance_percent": 33}, "interband_ε2": {"0.5 eV": 100, "0.75 eV": 76, "1 eV": 42, "1.25 eV": 27, "1.5 eV": 21, "2 eV": 12, "3 eV": 6.2, "5 eV": 6.1}, "plasmonic_quality_−ε1/ε2_at_633_nm": 0.73, "colour_CIELAB": {"L*": 81, "a*": -2, "b*": 18, "C*": 19}, "sunlight_absorbed_by_an_opaque_piece_percent": 36, "daylight_through_a_10_nm_film_percent": 40, "width_of_hyperbolic_range_eV": 0.0, "absorption_of_a_small_sphere_in_water_um2_per_um3": {"400 to 700 nm": 30, "700 to 1350 nm": 4.8}, "mean_interband_ε2_from_800_to_2500_nm": 50}, "structure": {"cell": {"a": 4.043, "b": 10.341, "c": 14.457}, "sites": [["Y", "4c", 0, 0.0112, 0.25], ["Y", "8f", 0, 0.289, 0.1043], ["Pd", "4c", 0, 0.7292, 0.25], ["Pd", "8f", 0, 0.4255, 0.5901], ["Al", "4a", 0, 0, 0]], "relaxed_in": "r²SCAN", "starting_structure": "a calculated one from the Alexandria database"}, "ground_state": {"method": "r²SCAN", "program": "dft", "energy_above_hull_meV_per_atom": 42, "magnetic_order": "none"}, "notes_on_the_results": {"notes": ["The free electrons' plasma energy is 3.16 eV (4.5 along a, 2.0 along b and 2.4 along c). The plasmon is given for light polarised along a, where the crystal conducts best. That polarisation's ε₁ first rises through zero at 3.12 eV, but with an ε₂ of 5.2 that is too damped to count as a plasmon. The lowest zero that is sharp, or has little loss, is the plasmon at 12.21 eV.", "Up to 8 eV, the mean ε₂ of the transitions between bands has a local peak of 8.7 at 4.2 eV. For light polarised along a, the ε₂ of the transitions between bands is already over 1 at 0.3 eV, the lowest energy that is looked at, so no onset is given. A clear window, in which it stays under 1 just above the plasmon, is looked for only where the plasmon lies under 5 eV.", "At 633 nm, depending on the polarisation, it reflects 69% along a, 64% along b and 60% along c, a contrast of 9 points.", "Between 0.5 and 5 eV, a small sphere of it in water absorbs with its most prominent peak at 2.68 eV, where its cross-section for each volume is 43 μm² per μm³ and ε is −3.7 + 6.2i for the polarisation that absorbs most. By 5 eV that cross-section has risen further, to 79. The sphere's plasmon needs ε₁ near −3.5 and a small ε₂.", "From 4.01 eV to 4.56 eV, ε₁ is negative for one polarisation and positive for another, and that is the widest of several such stretches. But to count as hyperbolic it has to be larger in size than ε₂ in both, and no such range is 0.05 eV wide. Within that stretch it comes nearest at 4.18 eV, where ε is 0.79 + 7.5i along a, −1.1 + 10i along b and 0.62 + 8.8i along c."]}, "run_times": {"this_property": ["r²SCAN single point with independent-particle optics (14 atoms, 216 k-points, 108-point k-mesh for the optics, 239 bands, k·p interpolation between the k-points): 5.5 min on 4 vCPUs (Intel Xeon)."]}}